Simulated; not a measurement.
{"formula": "HfSnS2", "space_group": "R-3m", "property": "Mössbauer parameters", "of": {"nucleus": "119Sn"}, "method": {"name": "r²SCAN", "program": "dft", "known_error": "In our tests its isomer shifts missed 27 measured ones by 0.12 mm/s on average, and its splittings were typically a quarter off, and too large for tin(II)."}, "notes": ["The parameters are for atoms at rest. Velocities are for the γ ray of 23.87 keV. The splitting has the sign of eQVzz, for the excited level's tabulated quadrupole moment Q of −132 mb (Stone, IAEA, INDC(NDS)-0833, 2021).", "The isomer shift is against CaSnO₃ or SnO₂, from the density at the nucleus by a straight line that is fitted to the measured shifts of 27 sites. How well it ranks similar crystals hasn't been tested.", "Spin–orbit coupling is left out, which can move the gradients at and beside Hf and Sn. In our tests it moved some heavy elements' by next to nothing, and Bi's in Bi₂Se₃ by over half."], "values": {"sites": {"Sn": {"isomer_shift_mm_per_s": 3.22, "quadrupole_splitting_mm_per_s": -1.6, "Vzz_1e21_V_per_m2": 19.3, "asymmetry": 0, "Vzz_axis": "along c (towards a neighbouring S)"}}}, "structure": {"cell": {"a": 3.535, "c": 26.303}, "sites": [["Hf", "3a", 0, 0, 0], ["Sn", "3b", 0, 0, 0.5], ["S", "6c", 0, 0, 0.3909]], "relaxed_in": "r²SCAN", "starting_structure": "a calculated one from the Alexandria database"}, "ground_state": {"method": "r²SCAN", "program": "dft", "energy_above_hull_meV_per_atom": 144, "magnetic_order": "none"}, "notes_on_the_results": {"notes": ["By Löwdin's projections, Sn's valence shell holds 1.79 s and 2.06 p electrons, of which the p orbital along the axis of Vzz holds 0.50 electrons, and the two across it 0.78 each on average. These counts move charge from anions to cations, so they compare only between sites with like neighbours, and to about 0.03 electron. In our tests such counts followed large changes of a gradient, but not always those of about 10%. In a few test crystals an s electron was worth about +3.6 mm/s of shift, and a p electron −0.4."]}, "run_times": {"this_property": ["r²SCAN single point with electric field gradients, 2 runs (4 atoms): 17 s (12,250 k-points) and 18 s (5,488 k-points) on 16 vCPUs.", "r²SCAN single point (4 atoms, 2,700 k-points): 48 s on 4 vCPUs (Intel Xeon).", "Together these used 13 vCPU-minutes."]}}